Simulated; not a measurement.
{"formula": "C12H10CoN6O6", "space_group": "P2_1/c", "property": "refractive index and optical absorption", "method": {"name": "r²SCAN+rVV10 by independent particles, moved to HSE06's gap, without excitons, local fields, phonons or spin–orbit coupling", "program": "dft", "known_error": "We have no test on magnets, and in our tests on 54 other crystals with direct gaps over 1.2 eV, it missed the refractive index measured below the gap by 3% on average."}, "notes": ["The onsets share the error of HSE06's gap. In our tests on 44 magnetic insulators of 3d metals, HSE06 missed the measured gap, mostly an edge of absorption, by 0.7 eV on average, and was usually too wide.", "Coordinates of k are in the reciprocal axes of the conventional cell.", "The remaining notes are on the crystal's structure and ground state.", "Without a U, the gap in r²SCAN+rVV10 of a compound with moments on an open d shell can be several times too narrow.", "r²SCAN+rVV10 can choose the wrong magnetic order, or give one to a crystal that really has none."], "caution": "Some of these results are doubtful; see the notes after them.", "values": {"refractive_index_at_long_wavelengths": 1.7, "electronic_permittivity": 2.89, "refractive_index_at_589_nm": 1.73, "refractive_index_at_589_nm_by_polarisation": {"along b": 1.62, "at 25° from a": 1.69, "at 15° from c": 1.87}, "birefringence_at_long_wavelengths": 0.226, "birefringence_at_589_nm": 0.25, "abbe_number": 35, "onset_of_direct_absorption_at_1_per_μm_eV": 4.31, "onset_above_band_gap_eV": 0.51, "onset_of_direct_absorption_at_10_per_μm_eV": 4.73, "direct_absorption_at_589_nm_per_μm": 0, "efficiency_of_an_ideal_solar_cell_0.5_μm_thick_by_direct_absorption_percent": 0.0}, "structure": {"cell": {"a": 7.071, "b": 9.737, "c": 10.273, "beta": 100.68}, "sites": [["Co", "2a", 0, 0, 0], ["C", "4e", 0.2024, 0.0688, 0.273], ["C", "4e", 0.2615, 0.0258, 0.7955], ["C", "4e", 0.3103, 0.0142, 0.5138], ["C", "4e", 0.3577, 0.0369, 0.3904], ["C", "4e", 0.3622, 0.6402, 0.4217], ["C", "4e", 0.4503, 0.5221, 0.1219], ["O", "4e", 0.0103, 0.2158, 0.9964], ["O", "4e", 0.1054, 0.1764, 0.2776], ["O", "4e", 0.1819, 0.5174, 0.6808], ["N", "4e", 0.238, 0.532, 0.4076], ["N", "4e", 0.3929, 0.5451, 0.2444], ["N", "4e", 0.4598, 0.6525, 0.325], ["H", "4e", 0.0696, 0.2412, 0.4267], ["H", "4e", 0.0775, 0.2395, 0.0845], ["H", "4e", 0.1611, 0.0188, 0.5252], ["H", "4e", 0.1921, 0.1186, 0.7536], ["H", "4e", 0.3776, 0.7103, 0.5043]], "relaxed_in": "r²SCAN+rVV10", "starting_structure": "a measured one from the Crystallography Open Database"}, "ground_state": {"method": "r²SCAN+rVV10", "program": "dft", "energy_above_hull_meV_per_atom": 216, "magnetic_order": "ferromagnetic", "kind_of_order_is_decided_in_this_method": false}, "notes_on_the_results": {"notes": ["Every transition is moved up by 2.18 eV, which makes the least direct gap 3.81 eV, as in HSE06. The band gap in HSE06 is 3.79 eV, and without phonons nothing is absorbed between the two.", "The transition across r²SCAN+rVV10's least direct gap, at the zone-boundary point k = (0.5, 0, 0), is forbidden or nearly so: its Kane energy 2|p|²/m is under 0.01 eV. The first transition at that point whose mean Kane energy is 1 eV or more lies 2.18 eV higher.", "Direct absorption that is under 1 per μm, but can still matter in a thick piece, begins at the least direct gap of 3.81 eV.", "Some polarisation reaches 1 per μm at 4.27 eV, and at 5.49 eV all of them do, a spread of 1.22 eV. The first polarisation lies at 27° from a and the last along b, 90° apart. In between, the strongest absorption falls back to 0.01 per μm, at 5.36 eV.", "Up to 11 eV, the mean ε₂, smoothed by 0.1 eV, has 6 peaks, of which the lowest in energy and the most prominent are 0.45 at 4.7 eV, 4.6 at 6.5 eV, 2.3 at 8.2 eV and 3.0 at 9.2 eV.", "The shift exceeds the gap that it corrects, so the strength of the absorption near the edge is uncertain. Where that absorption is strong, the index is uncertain too, even at long wavelengths. In a magnet one shift for all transitions is crude, and those within an ion's own shell, which colour many such crystals, are missing. Local fields would lower the index and the absorption most for light polarised perpendicular to its layers. In our tests on four layered semiconductors, that index less the one within the layers was 0.2 to 0.6 too high, so a large birefringence may be half the real one, and a small one many times too small or of the wrong sign.", "The remaining notes are on the crystal's structure and ground state.", "The magnetic order is undecided, since the lowest states are too close to rank with confidence. The spins lie 7.1 Å or more apart and hardly couple, so they would be paramagnetic at all but the lowest temperatures."]}, "run_times": {"this_property": ["HSE06 single point with band energies (70 atoms, 12 k-points, bands at 6 k-points, spin-polarised): 79 s on 32 vCPUs (AMD EPYC).", "r²SCAN+rVV10 single point with independent-particle optics (70 atoms, 60 k-points, 30-point k-mesh for the optics, 323 bands, k·p interpolation between the k-points, spin-polarised): 2.2 min on 16 vCPUs (AMD EPYC).", "r²SCAN+rVV10 single point with independent-particle optics (70 atoms, 60 k-points, 1 k-point for the optics, 101 empty bands, spin-polarised): 4.3 min on 16 vCPUs (AMD EPYC).", "Together these used 2.5 vCPU-hours."]}}